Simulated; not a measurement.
{"formula": "SmCuO2", "space_group": "R-3m", "property": "surface energy and band edges", "of": {"face": "(0 1 -1 2)", "termination": "O, with SmCu at 0.63 Å beneath it as cut"}, "method": {"name": "r²SCAN on a slab, with HSE06 for the band edges that are marked so", "program": "our DFT code", "known_error": "In our tests on ten faces, ionisation energies were on average 0.4 eV off in HSE06 and 0.8 in r²SCAN, and up to 1.1 and 1.7 too low (MgO), and seven faces' affinities 0.3 and 0.4 eV off on average, and up to 0.9 and 1.2; the surface energy is untested."}, "notes": ["The band edges are the crystal's own, and leave out the face's states in the gap.", "The cut breaks 9.0 Sm–O (2.35 Å) bonds per nm², for the two new faces together.", "The band edges leave out the 4f levels of Sm, which may really lie in the gap and set the ionisation energy or the affinity.", "The slab is bare and stoichiometric. A learned potential (PET-OMat) chose its cut and starting positions, from which r²SCAN relaxed it, with its middle held. A reconstruction may have been missed.", "The remaining notes are on the crystal's structure and ground state.", "Sm is calculated as trivalent, with its 4f electrons held in the core, so their moment and levels are left out. Its PAW file is pslibrary's, regenerated with an added f projector that was set by agreement with VASP.", "r²SCAN binds monovalent Cu in oxides too weakly against divalent Cu and the metal, by about 0.1 eV for each Cu atom in our test against measurement. So it makes Cu₂O unstable against CuO and Cu, though the real one is stable. Sm's empty 4f level may really lie below the conduction band, and narrow the gap.", "r²SCAN puts Cu's and Ag's filled d levels too high, so such a compound's gap is typically 0.8 to 1.5 eV too narrow, and can close."], "structure": {"cell": {"a": 3.664, "c": 17.006}, "sites": [["Sm", "3a", 0, 0, 0], ["Cu", "3b", 0, 0, 0.5], ["O", "6c", 0, 0, 0.3941]], "relaxed_in": "r²SCAN", "starting_structure": "a measured one from the Crystallography Open Database", "slab": {"atoms": 28, "thickness_A": 20.8, "surface_cell": {"a": 3.66, "b": 6.05, "gamma": 90.0}}}, "values": {"surface_energy_J_per_m2": 0.75, "ionisation_energy_eV": 4.74, "electron_affinity_eV": 1.97, "ionisation_energy_hse06_eV": 5.43, "electron_affinity_hse06_eV": 1.64, "gap_at_face_eV": 2.49, "filled_surface_states_above_valence_top_eV": 0.28, "tensile_surface_stress_averaged_over_directions_N_per_m": 0.1, "outer_atoms_move_out_from_slab_middle_A": {"O": -0.15}}, "ground_state": {"method": "r²SCAN", "program": "our DFT code", "energy_above_hull_meV_per_atom": 35, "magnetic_order_without_4f_moments": "none"}, "run_times": {"this_property": ["The learned potential PET-OMat, first guess at the structure, which DFT may not use (4 atoms): 9 s on 4 vCPUs (Intel Xeon).", "The learned potential PET-OMat, screening and relaxations of candidate slabs, 3 runs (at most 128 atoms): from 43 s (1 face) to 3.8 min (12 faces) on 16 vCPUs (AMD EPYC), summing to 6.0 min.", "Our DFT code, r²SCAN relaxation in a fixed cell, 8 runs (cell with vacuum): from 9 s (20 atoms, 15 k-points, 5 steps) to 71 s (80 atoms, 10 k-points, 6 steps) on 16 vCPUs (AMD EPYC), summing to 5.0 min.", "Our DFT code, r²SCAN single point, 7 runs: from 7 s (4 atoms, 216 k-points) to 33 s (28 atoms, 16 k-points, cell with vacuum) on 4 vCPUs (AMD EPYC), summing to 2.0 min.", "Our DFT code, r²SCAN single point, 8 runs (cell with vacuum): from 12 s (28 atoms, 24 k-points) to 70 s (80 atoms, 12 k-points) on 16 vCPUs (AMD EPYC), summing to 4.4 min.", "Our DFT code, r²SCAN single point with band energies, 4 runs (cell with vacuum): from 23 s (28 atoms, 24 k-points, bands at 26 k-points) to 1.7 min (80 atoms, 12 k-points, bands at 21 k-points) on 16 vCPUs (AMD EPYC), summing to 4.4 min.", "Our DFT code, r²SCAN single point with band energies, 2 runs (4 atoms, bands at 1 k-point): 7 s (108 k-points) and 8 s (196 k-points) on 4 vCPUs (AMD EPYC).", "Our DFT code, HSE06 single point with band energies (4 atoms, 196 k-points, bands at 3 k-points): 46 s on 16 vCPUs (AMD EPYC).", "Our DFT code, HSE06 single point, 4 runs (cell with vacuum): from 3.0 min (20 atoms, 8 k-points) to 93 min (56 atoms, 4 k-points) on 16 vCPUs (AMD EPYC), summing to 3.1 h.", "Together these used 55 vCPU-hours.", "These runs were for 4 cuts of its faces together."]}}